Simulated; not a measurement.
{"fragment": "AlF2", "formula": "AlF2", "face": "Mo(111)", "about": "Part of a network of reactions for the thermal atomic layer deposition of Mo on itself. The slab was cut from the crystal at rev-vdW-DF2's lattice (a = 3.149 Å), and is 9.7 Å thick, with its lowest 50% of atoms held. In rev-vdW-DF2 its surface energy is 8% above that of the lowest face that was tried, (110). In rev-vdW-DF2's tests of this slab with Cl, CO and an adatom, a finer k-mesh than the energies' moved an energy of adsorption by up to 0.03 eV (1.5%), a wider cell (where the site was the same) by 0.010 eV (0.6%), and more held layers by 0.06 eV (3.7%), where the percentages are of those energies' mean size.", "method": "Plane-wave PAW DFT. rev-vdW-DF2 made the structures and vibrations, from starts that learned potentials proposed, and r²SCAN+rVV10, optB88-vdW and RPBE are single points on those structures. optB88-vdW is close kin to rev-vdW-DF2, so their agreement shows little, and RPBE has no dispersion, so it binds large fragments too weakly. A star marks what is adsorbed. Each fragment is alone in its cell on a clean face, where a film that grows is crowded and rough. Energies are electronic, with no zero-point energy unless they say so. The slab is Mo84, with its lowest 42 atoms held, in a cell of 1.20 nm² by 27.5 Å, with a dipole correction. Its k-mesh is 2×2 shifted for structures and 3×3 shifted for energies, which are extrapolated from a Gaussian smearing of 0.2 eV. Each energy had a search for lower electronic states. rev-vdW-DF2's also tested for a magnet, and the other methods have spin only where it found one. Free molecules and solids were relaxed in rev-vdW-DF2 too, in cells and meshes of their own, and each method has one cutoff for them and the slab. Atoms count as bonded within 1.22 times the sum of their covalent radii plus 0.1 Å, and hollows of different stacking aren't told apart. Wavenumbers are with the slab held still, so by the reduced mass the stretch of a bond to one of its atoms is too low, by up to about half where that atom is much the lighter.", "search": "The learned potential PET-MAD relaxed 112 starts, which were made by docking it at random sites. It then tried 64 changes to the lowest. Another learned potential relaxed 144 more starts. DFT relaxed 2 of the proposed structures.", "known_errors": ["Against 9 binding energies of H, O and small molecules on Ru, Rh and Ir, derived from measurements, the mean absolute error was 0.33 eV (29% of the mean size) in rev-vdW-DF2, 0.49 (43%) in r²SCAN+rVV10, 0.33 (29%) in optB88-vdW and 0.29 (25%) in RPBE. In rev-vdW-DF2, all of them were too strong. RPBE's error is mostly that of NH₃ and two alkanes, which it binds too weakly or not at all. In rev-vdW-DF2, 7 differences between them of over 0.2 eV (0.61 on average) were 25% off, and 100% had the right sign. So rev-vdW-DF2 missed our pass mark (0.2 eV and 25%, with differences under 50% off and 85% right in sign). Trends between faces are barely tested. No measured case had a halogen, a precursor or a large ligand, or was on Mo or a compound.", "In all 26 whole reactions that were checked against tabulated enthalpies (of metal halides, carbonyls and RuO₄), all four methods put the way from the gaseous precursor to the film too far uphill, by a mean 1.6 to 1.9 eV a molecule (47% to 57% of the mean size). Their spread doesn't show this error, and how it's shared among the steps is unknown.", "A random 75 early fragments were searched again, about three times as hard and from another seed. In rev-vdW-DF2 that found a state over 0.1 eV lower (3% of a mean formation energy) in 6 of them, by at most 0.8 eV. The larger ones among them had had about 50 to 65 starts on PET-MAD, where later ones have 112."], "formation_energy_eV": {"reaction": "Al(solid) + 2 HF(g) → AlF2* + H2(g)", "rev-vdW-DF2": -4.91, "r²SCAN+rVV10": -5.33, "optB88-vdW": -5.11, "RPBE": -4.25, "range": "1.08 eV, 22% of their mean size (0.42 eV without RPBE)", "signs": "agree"}, "in_rev-vdW-DF2": {"bonded": "Al to 7 Mo; F to 1 Mo (×2)", "bonds_to_the_slab_Å": {"Al1–Mo(s)": [2.69, 2.74, 2.89, 2.89, 3.12, 3.13, 3.27], "F2–Mo(s)": [2.21], "F3–Mo(s)": [2.21]}, "own_bonds_Å": {"Al1–F2": 1.8, "Al1–F3": 1.79}, "bader_charge_e": -0.28, "bader_charges_e": {"Al1": 1.44, "F2": -0.86, "F3": -0.86}, "work_function_eV": {"clean": 4.27, "with_it": 4.54}, "d_band_centre_of_the_bonded_atoms_when_clean_eV": -0.17, "largest_move_of_a_slab_atom_Å": 0.1, "wavenumbers_cm-1": "108 131 141 181 220 240 310 535 545", "poses_and_their_eV_above_it_on_the_structures_mesh": [["Al to 7 Mo; F to 1 Mo (×2)", 0.0], ["Al to 4 Mo; F to 1 Mo", 0.76]], "structure_Å": "Al1 0.00 0.00 1.16; F2 1.55 -0.34 2.00; F3 -1.00 -1.23 2.01; Mo(s) 0.05 -0.11 -1.52; Mo(s) 0.88 -2.52 -0.73; Mo(s) 1.71 1.84 -0.70; Mo(s) -2.47 0.40 -0.70; Mo(s) -1.67 -2.09 0.08; Mo(s) 2.62 -0.61 0.08; Mo(s) -0.81 2.35 0.01"}, "run_times": ["a search for a fragment's poses with the learned potential PET-MAD (87 atoms): 529 s on 16 vCPUs (AMD EPYC).", "relaxations with a learned potential, and not DFT (87 atoms): 18 s on one shared H100.", "rev-vdW-DF2 relaxation of a slab, 3 runs (84 to 87 atoms): 71 to 175 s each on 16 vCPUs (AMD EPYC, Intel Xeon).", "rev-vdW-DF2 single point on a slab, with a search for lower electronic states, 3 runs (84 to 87 atoms): 73 to 1,383 s each on 16 vCPUs (AMD EPYC, Intel Xeon).", "r²SCAN+rVV10 single point on a slab, with a search for lower electronic states, 2 runs (84 to 87 atoms): 220 to 388 s each on 16 vCPUs (AMD EPYC, Intel Xeon).", "optB88-vdW single point on a slab, with a search for lower electronic states, 2 runs (84 to 87 atoms): 70 to 285 s each on 16 vCPUs (AMD EPYC, Intel Xeon).", "RPBE single point on a slab, with a search for lower electronic states, 2 runs (84 to 87 atoms): 80 to 182 s each on 16 vCPUs (AMD EPYC, Intel Xeon).", "rev-vdW-DF2 force constants of an adsorbate by finite differences in the DFT code (87 atoms): 1,061 s on 16 vCPUs (Intel Xeon)."]}